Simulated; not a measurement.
{"title": "On α-AlF₃(01-12) at its fivefold site, one Al atom takes 3 acnac in exchange for the surface's halide", "sort": "ligand exchange", "process": "A model of a step in thermal atomic layer etching. Materials and reagents are varied systematically, so this pair needn't be a known or workable etch.", "surface": "α-AlF₃(01-12) at its fivefold site. The reacting atom is one of the top Al atoms, chosen for its low coordination. It starts with 5 F as neighbours, of which no F is terminal.", "notation": "Each energy is that of its equation's right side less the left, so it's negative where energy is released. What isn't in square brackets is a gas. acnac is 4-iminopent-2-en-2-olate.", "series": [{"series": "On fluorides and fluorinated surfaces, a metal atom takes 3 acnac in exchange for the surface's halide", "what_changes": "the surface", "here": "α-AlF₃(01-12) at its fivefold site"}, {"series": "On surfaces of AlF₃, a metal atom takes 3 acnac in exchange for the surface's halide", "what_changes": "the face or the site", "here": "α-AlF₃(01-12) at its fivefold site"}, {"series": "On α-AlF₃(01-12) at its fivefold site, one Al atom takes 3 of an anionic ligand in exchange for the surface's halide", "what_changes": "the ligand", "here": "acnac"}, {"series": "On α-AlF₃(01-12) at its fivefold site, one Al atom takes one acnac after another", "what_changes": "their number", "here": 3}, {"series": "On fluorides and fluorinated surfaces, a metal atom takes as many acnac as its valence", "what_changes": "the surface", "here": "α-AlF₃(01-12) at its fivefold site"}], "method": {"slab": "The slab was cut from the crystal, at r²SCAN+rVV10's lattice, as a stoichiometric and nonpolar one whose ending the learned potential PET-MAD chose. Both its sides were relaxed in r²SCAN+rVV10 before its lowest atoms were held. For this record DFT relaxed all but the 56 held atoms of the slab's 192 (Al₄₈F₁₄₄), in a periodic cell of 13.87 by 13.87 Å at 88° (1.92 nm²) that is 30 Å high.", "dft": "Plane-wave PAW DFT in our DFT code, with a cutoff of 570 eV (around which the plane waves fade out), the Γ point alone, Gaussian smearing of 0.02 eV and a dipole correction. Each gas is one molecule in a box, at the same cutoff. Structures were converged on r²SCAN+rVV10's own forces, to 0.03 eV/Å unless a doubt says otherwise, by our optimiser, in which a learned potential only chooses the next point. Each energy is then a single point with a search for lower electronic states, magnetic ones included. The values in HSE06-D3(BJ), rev-vdW-DF2, RPBE and ωB97M-V are such single points on r²SCAN+rVV10's structures, and not those methods' own minima or saddles. RPBE has no dispersion term, so can put a state that dispersion binds, as it does a large adsorbed molecule, far too high.", "search": "Each changed surface was searched with the potential PET-MAD-S 1.6, learned from r²SCAN without spin, with D3(BJ) added, in 528 to 624 relaxations from random starts, short hot dynamics, ligands placed anew and hops of anions. Only forms in which every ligand is whole and bonded to the reacting atom, and no other metal atom has moved by over 1.6 Å, were counted. Those counts include a deeper search, from new starts and with more moves of anions, for the surface with 2 acnac on its Al atom and 2 F fewer, the surface with 3 acnac on its Al atom and 3 F fewer and the surface without its Al atom and 3 F. The vacancy was also searched without the limit on moves. More starts were then made from these states' forms and their relatives' (with other ligands, or more or fewer, on this slab or a like one), and most were first relaxed and ranked with a second learned potential. Such a start led DFT to the given form of [the surface without its Al atom and 3 F, with its other metal atoms free to change sites]. This record's counts and times leave out that ranking, and the starts that weren't kept. Molecules' shapes and spins were searched with the learned potential OrbMol-v2. DFT relaxed the lowest one or few of each, and its own lowest is given. A lower form may exist.", "crystal": "The bulk crystal is AlF₃ in the space group R-3c, relaxed in r²SCAN+rVV10, with a 5×5×5 mesh of k-points."}, "known_errors": ["This sort missed our check against the temperatures at which chlorosilanes and TiCl₄ begin to etch fluoride powders, which tests only an order. Over 17 cases, the energy of an atom's whole removal from one flat face in r²SCAN+rVV10 put 28 of 38 like pairs (74%) in the measured order, where the mark was 75% and chance gives 50%. Those cases rest on seven slabs, and no other ligand or sort of surface was tested.", "A search with twice the effort and another seed led DFT to a form of one of the changed surfaces over 0.1 eV lower in 11 of 46 repeated cases (by up to 1.33 eV). Those repeats were made without any deeper search. On halides, slabs with 1.5 to 2.1 times the atoms changed 12 cases' energies by 0.076 eV on average (2.1% of their mean size), and by at most 0.22. VASP, on the same structures and where it found the same total moments, changed 26 cases' energies by 0.035 eV on average (1.3% of their mean size), and by at most 0.18. A finer k-mesh changed 24 cases' energies by 0.007 eV on average (0.2% of their mean size), and by at most 0.08.", "With two or more ligands on the atom, one search alone can miss a far lower form. ", "Molecules and crystals passed our check of the changes between like cases, against measured or tabulated enthalpies, which include the vibrations that these energies lack. r²SCAN+rVV10's mean errors, with their shares of the enthalpies' mean size, were 0.17 eV (5%) for 19 sublimations of halides, 0.10 eV (9%) for 13 gaseous dimers and adducts, 0.31 eV (33%) for 9 gas reactions that each exchange two to four F for Cl (half of it from InF₃ alone) and 0.33 eV (35%) for 4 reactions that form gaseous acetylacetonates. In the first two groups its values mostly lie above the enthalpies. On r²SCAN+rVV10's structures the four shares were 4, 8, 50 and 52% in HSE06-D3(BJ); 11, 10, 39 and 46% in rev-vdW-DF2; 43, 42, 41 and 53% in RPBE; 4, 5, 35 and 24% in ωB97M-V.", "Energies are electronic ones, extrapolated to no smearing, with no zero-point, thermal or entropy terms and no spin–orbit coupling. They hold for this slab and coverage, and the slab's size wasn't varied for this case.", "These are differences between minima. No barrier was calculated, nor any decomposition of the ligands, and each gas is the one written molecule, though some would condense or form larger ones."], "values": [{"quantity": "energy to take up the last ligand from its acid", "definition": "[the surface with 2 acnac on its Al atom and 2 F fewer] + Hacnac → [the surface with 3 acnac on its Al atom and 3 F fewer] + HF", "eV": {"r²SCAN+rVV10": 1.41, "HSE06-D3(BJ)": 1.15, "rev-vdW-DF2": 1.24, "RPBE": 1.71, "ωB97M-V": 1.26}, "agreement": "The 4 methods with dispersion agree on the sign, and span 0.26 eV, or 18% of r²SCAN+rVV10's value. RPBE, without dispersion, has the same sign as r²SCAN+rVV10."}, {"quantity": "energy for the atom to leave with its ligands", "definition": "[the surface with 3 acnac on its Al atom and 3 F fewer] → [the surface without its Al atom and 3 F] + Al(acnac)₃", "eV": {"r²SCAN+rVV10": 4.49, "HSE06-D3(BJ)": 4.11, "rev-vdW-DF2": 3.68, "RPBE": 0.07, "ωB97M-V": 4.57}, "agreement": "The 4 methods with dispersion agree on the sign, and span 0.89 eV, or 20% of r²SCAN+rVV10's value. RPBE, without dispersion, has the same sign as r²SCAN+rVV10."}, {"quantity": "energy for the atom to leave as its plain halide", "definition": "[the starting surface] → [the surface without its Al atom and 3 F] + AlF₃", "eV": {"r²SCAN+rVV10": 5.7, "HSE06-D3(BJ)": 5.23, "rev-vdW-DF2": 4.76, "RPBE": 3.24, "ωB97M-V": 5.46}, "agreement": "The 4 methods with dispersion agree on the sign, and span 0.94 eV, or 16% of r²SCAN+rVV10's value. RPBE, without dispersion, has the same sign as r²SCAN+rVV10."}, {"quantity": "energy of the whole removal from this site", "definition": "[the starting surface] + 3 Hacnac → [the surface without its Al atom and 3 F] + Al(acnac)₃ + 3 HF", "eV": {"r²SCAN+rVV10": 5.27, "HSE06-D3(BJ)": 4.78, "rev-vdW-DF2": 4.56, "RPBE": 3.8, "ωB97M-V": 4.96}, "agreement": "The 4 methods with dispersion agree on the sign, and span 0.71 eV, or 13% of r²SCAN+rVV10's value. RPBE, without dispersion, has the same sign as r²SCAN+rVV10."}, {"quantity": "energy of the vacancy's healing", "definition": "[the surface without its Al atom and 3 F] → [the surface without its Al atom and 3 F, with its other metal atoms free to change sites]", "eV": {"r²SCAN+rVV10": -0.71, "HSE06-D3(BJ)": -0.54, "rev-vdW-DF2": -0.72, "RPBE": -0.78, "ωB97M-V": -0.74}, "agreement": "The 4 methods with dispersion agree on the sign, and span 0.20 eV, or 28% of r²SCAN+rVV10's value. RPBE, without dispersion, has the same sign as r²SCAN+rVV10."}, {"quantity": "energy of the whole removal from the bulk crystal", "definition": "[one Al atom's share of the bulk crystal] + 3 Hacnac → Al(acnac)₃ + 3 HF", "eV": {"r²SCAN+rVV10": 3.0, "HSE06-D3(BJ)": 2.68, "rev-vdW-DF2": 2.64, "RPBE": 2.38, "ωB97M-V": 2.76}, "agreement": "The 4 methods with dispersion agree on the sign, and span 0.36 eV, or 12% of r²SCAN+rVV10's value. RPBE, without dispersion, has the same sign as r²SCAN+rVV10."}], "notes": ["In the search for the surface with 2 acnac on its Al atom and 2 F fewer, the learned potential met a form 1.26 eV below its own lowest, in which a ligand was no longer bonded to the reacting atom, and which DFT didn't calculate. That form was passed over, so the state may be metastable.", "In the search for the surface with 3 acnac on its Al atom and 3 F fewer, the learned potential met a form 1.72 eV below its own lowest, in which a ligand was no longer bonded to the reacting atom, and which DFT didn't calculate. That form was passed over, so the state may be metastable.", "With 3 acnac, the Al atom has moved 5.3 Å from its site, and is already partly removed.", "The energies of leaving and removal are to the vacancy at the atom's own site. Adding the energy of healing gives them once its neighbours have moved."], "states": {"about": "All of these are r²SCAN+rVV10's, unless a key names another method. An atom's number is its place in the cell, and a bonded neighbour is any atom within about 1.3 times the sum of the covalent radii. A slab's gap and edges are those of the whole thin slab at its k-points, surface states and underside included, so they aren't the material's own. Where a molecule has no bound empty level, its LUMO is a state of its box. The dipole is the whole cell's, and is positive where its positive end is on top. Numbers differ from state to state. Positions are those of the reacting atom, its ligands and their bonded neighbours, or of the atoms around a vacancy, with the vacuum along +z.", "each": [{"state": "the starting surface", "formula": "Al₄₈F₁₄₄", "bonded_neighbours_Å": {"Al16": "F102 1.73, F103 1.75, F101 1.76, F100 1.76, F104 1.76"}, "bonds_that_tie_it_to_the_surface_Å": {"Al16": [1.73, 1.75, 1.76, 1.76, 1.76]}, "bader_charges_e": {"Al16": 2.66}, "gap_eV": {"r²SCAN+rVV10": 6.76, "HSE06-D3(BJ)": 8.2}, "band_edges_from_the_vacuum_eV": {"r²SCAN+rVV10": {"highest_filled": -10.18, "lowest_empty": -3.42}, "HSE06-D3(BJ)": {"highest_filled": -11.37, "lowest_empty": -3.17}}, "dipole_e_Å": 0.0, "positions_Å": "Al16 10.92 3.88 14.53; F100 12.66 4.09 14.42; F101 10.80 5.52 15.13; F102 10.51 4.20 12.88; F103 9.29 3.56 15.10; F104 11.20 2.14 14.41"}, {"state": "the surface with 2 acnac on its Al atom and 2 F fewer", "formula": "Al₄₈C₁₀H₁₆N₂O₂F₁₄₂", "other_starts_relaxed_by_dft_lie_higher_by_eV": [0.0, 0.23, 0.33], "bonded_neighbours_Å": {"Al16": "F103 1.79, F101 1.82, F100 1.87, F102 1.87, N212 1.96, O191 1.99"}, "bonds_that_tie_it_to_the_surface_Å": {"Al16": [1.79, 1.82, 1.87, 1.87]}, "ligands'_bonds_to_metal_atoms_Å": ["acnac: O191–Al16 1.99, O191–Al36 1.94, N197–Al17 1.92", "acnac: O206–Al18 1.76, N212–Al16 1.96"], "rise_from_its_starting_place_Å": 0.34, "bader_charges_e": {"Al16": 2.64, "O191": -1.42, "N197": -1.44, "O206": -1.4, "N212": -1.42, "sum over the ligands": -1.6}, "gap_eV": {"r²SCAN+rVV10": 3.31, "HSE06-D3(BJ)": 4.16}, "dipole_e_Å": 2.03}, {"state": "the surface with 3 acnac on its Al atom and 3 F fewer", "formula": "Al₄₈C₁₅H₂₄N₃O₃F₁₄₁", "other_starts_relaxed_by_dft_lie_higher_by_eV": [0.12, 0.16, 1.18, 1.28, 1.28, 1.32], "bonded_neighbours_Å": {"Al16": "O190 1.81, O220 1.88, O205 1.89, N196 1.91, N226 1.94"}, "bonds_that_tie_it_to_the_surface_Å": {"Al16": "none"}, "ligands'_bonds_to_metal_atoms_Å": ["acnac: O190–Al16 1.81, N196–Al16 1.91", "acnac: O205–Al16 1.89, O205–Al18 1.92, N211–Al18 1.91", "acnac: O220–Al16 1.88, N226–Al16 1.94, N226–Al17 2.09"], "rise_from_its_starting_place_Å": 3.31, "bader_charges_e": {"Al16": 2.57, "O190": -1.38, "N196": -1.49, "O205": -1.44, "N211": -1.49, "O220": -1.33, "N226": -1.58, "sum over the ligands": -2.41}, "gap_eV": {"r²SCAN+rVV10": 3.1, "HSE06-D3(BJ)": 3.94}, "band_edges_from_the_vacuum_eV": {"r²SCAN+rVV10": {"highest_filled": -5.88, "lowest_empty": -2.78}, "HSE06-D3(BJ)": {"highest_filled": -6.35, "lowest_empty": -2.41}}, "dipole_e_Å": 2.59, "positions_Å": "Al16 9.12 0.09 17.84; Al17 7.31 0.36 14.80; Al18 10.84 0.43 14.92; O190 8.77 0.15 19.62; C191 8.30 -0.81 20.35; C192 7.69 -0.36 21.64; C193 8.35 -2.14 20.00; C194 9.07 -2.59 18.86; C195 9.23 -4.07 18.67; N196 9.57 -1.76 17.98; H197 6.87 0.33 21.43; H198 7.32 -1.19 22.24; H199 8.43 0.20 22.22; H200 7.93 -2.87 20.67; H201 9.27 -4.59 19.63; H202 8.34 -4.43 18.14; H203 10.09 -4.31 18.06; H204 10.15 -2.25 17.29; O205 10.67 0.47 16.82; C206 11.56 1.23 17.53; C207 12.09 0.59 18.75; C208 11.87 2.48 17.12; C209 11.34 3.07 15.92; C210 11.12 4.53 15.91; N211 11.03 2.33 14.89; H212 11.29 0.37 19.47; H213 12.56 -0.36 18.49; H214 12.82 1.23 19.24; H215 12.51 3.09 17.73; H216 11.08 4.89 14.87; H217 10.15 4.71 16.36; H218 11.87 5.06 16.48; H219 10.70 2.89 14.09; O220 8.82 1.95 17.87; C221 7.69 2.43 18.19; C222 7.64 3.78 18.81; C223 6.49 1.67 18.12; C224 6.45 0.39 17.62; C225 5.35 -0.53 17.99; N226 7.48 -0.13 16.83; H227 6.78 4.34 18.43; H228 7.50 3.65 19.89; H229 8.56 4.32 18.63; H230 5.60 2.08 18.56; H231 4.50 -0.01 18.41; H232 5.02 -1.14 17.15; H233 5.75 -1.23 18.74; H234 7.30 -1.14 16.76"}, {"state": "Hacnac", "formula": "C₅H₉NO", "bonded_neighbours_Å": {"H1": "N8 1.02"}, "bader_charges_e": {"H1": 0.51, "O2": -1.21, "N8": -1.28}}, {"state": "HF", "formula": "HF", "bonded_neighbours_Å": {"H1": "F2 0.92"}, "bader_charges_e": {"H1": 0.72, "F2": -0.72}}, {"state": "the surface without its Al atom and 3 F", "formula": "Al₄₇F₁₄₁", "other_starts_relaxed_by_dft_lie_higher_by_eV": [0.11, 0.18, 0.31], "bonded_neighbours_Å": {"F100": "Al14 1.70", "F101": "Al17 1.64", "Al35": "F176 1.64, F146 1.74, F91 1.78, F103 1.85, F141 1.87", "Al15": "F174 1.64, F98 1.77, F97 1.80, F99 1.82, F137 1.84", "Al17": "F101 1.64, F60 1.76, F114 1.81, F64 1.83, F102 1.83", "Al44": "F179 1.64, F171 1.72, F166 1.77, F167 1.85, F172 1.88", "F99": "Al43 1.78, Al15 1.82", "Al43": "F170 1.73, F168 1.75, F172 1.76, F169 1.77, F99 1.78"}, "gap_eV": {"r²SCAN+rVV10": 6.02, "HSE06-D3(BJ)": 7.42}, "dipole_e_Å": 0.46, "positions_Å": "Al15 11.12 7.30 14.75; Al17 10.87 0.34 14.80; Al35 7.53 3.87 14.70; Al43 14.56 7.33 14.50; Al44 14.53 3.80 14.86; F99 12.89 7.02 15.03; F100 10.51 4.28 12.85; F101 11.01 1.89 15.33"}, {"state": "Al(acnac)₃", "formula": "AlC₁₅H₂₄N₃O₃", "other_starts_relaxed_by_dft_lie_higher_by_eV": [0.06], "bonded_neighbours_Å": {"Al1": "O2 1.88, O32 1.88, O17 1.90, N38 1.97, N8 1.98, N23 1.99"}, "bader_charges_e": {"Al1": 2.59, "O2": -1.34, "N8": -1.38, "O17": -1.34, "N23": -1.38, "O32": -1.35, "N38": -1.38}, "homo_lumo_gap_eV": {"r²SCAN+rVV10": 3.39, "HSE06-D3(BJ)": 4.18}, "positions_Å": "Al1 9.86 10.16 11.06; O2 9.74 11.06 9.42; C3 9.41 10.64 8.26; C4 9.66 11.60 7.13; C5 8.83 9.40 8.00; C6 8.50 8.49 9.02; C7 7.75 7.25 8.62; N8 8.79 8.70 10.28; H9 9.34 11.21 6.17; H10 9.14 12.54 7.34; H11 10.73 11.83 7.09; H12 8.58 9.15 6.98; H13 8.22 6.77 7.76; H14 7.69 6.53 9.44; H15 6.73 7.51 8.32; H16 8.46 7.96 10.89; O17 11.48 9.35 10.50; C18 12.00 8.23 10.86; C19 13.07 7.70 9.96; C20 11.64 7.54 12.01; C21 10.72 8.03 12.96; C22 10.60 7.30 14.26; N23 10.00 9.10 12.74; H24 13.86 8.44 9.86; H25 13.50 6.77 10.32; H26 12.66 7.54 8.96; H27 12.17 6.62 12.24; H28 11.52 7.43 14.85; H29 9.76 7.65 14.85; H30 10.49 6.22 14.09; H31 9.40 9.36 13.52; O32 8.32 10.99 11.76; C33 8.13 12.21 12.10; C34 6.69 12.59 12.32; C35 9.13 13.14 12.29; C36 10.51 12.84 12.14; C37 11.49 13.94 12.44; N38 10.93 11.67 11.75; H39 6.14 12.43 11.39; H40 6.58 13.62 12.64; H41 6.25 11.93 13.07; H42 8.86 14.14 12.59; H43 11.31 14.36 13.43; H44 12.52 13.58 12.39; H45 11.37 14.75 11.72; H46 11.94 11.60 11.69"}, {"state": "AlF₃", "formula": "AlF₃", "bonded_neighbours_Å": {"Al1": "F4 1.63, F3 1.63, F2 1.63"}, "bader_charges_e": {"Al1": 2.6, "F4": -0.87}}, {"state": "the surface without its Al atom and 3 F, with its other metal atoms free to change sites", "formula": "Al₄₇F₁₄₁", "other_starts_relaxed_by_dft_lie_higher_by_eV": [0.34, 0.46, 0.76, 0.89], "bonded_neighbours_Å": {"Al44": "F101 1.77, F100 1.78, F99 1.81, F91 1.90, F102 1.93, F142 1.97", "F102": "Al17 1.89, Al44 1.93", "F99": "Al44 1.81, Al15 1.90", "F100": "Al44 1.78, Al14 1.80", "F101": "Al44 1.77, Al35 1.84", "Al35": "F177 1.63, F175 1.81, F104 1.82, F178 1.83, F101 1.84", "Al16": "F136 1.76, F149 1.78, F105 1.80, F178 1.82, F104 1.82, F103 1.83", "Al33": "F171 1.63, F148 1.77, F147 1.80, F172 1.81, F166 1.89"}, "gap_eV": {"r²SCAN+rVV10": 6.68, "HSE06-D3(BJ)": 8.1}, "dipole_e_Å": 0.27}]}, "run_times": ["r²SCAN+rVV10 relaxation in our DFT code, with the learned potential PET-MAD choosing the steps, 21 runs (188 to 234 atoms): 57 to 671 s each on 16 vCPUs (AMD EPYC, AMD EPYC 9755, Intel Xeon, Intel Xeon 6975P-C).", "r²SCAN+rVV10 single point in our DFT code, with a search for lower electronic states, 21 runs (188 to 234 atoms): 75 to 553 s each on 16 vCPUs (AMD EPYC, AMD EPYC 9755, Intel Xeon, Intel Xeon 6975P-C).", "search for low forms with the learned potential PET-MAD and D3(BJ), 7 runs (188 to 234 atoms): 4,072 to 9,472 s each on 16 vCPUs (AMD EPYC, Intel Xeon).", "search for low forms with the learned potential PET-MAD and D3(BJ), 3 runs (188 to 192 atoms): 2,976 to 3,801 s each on 32 vCPUs (AMD EPYC).", "rev-vdW-DF2 single point in our DFT code, with a search for lower electronic states, 5 runs (188 to 234 atoms): 57 to 162 s each on 16 vCPUs (AMD EPYC, AMD EPYC 9755).", "RPBE single point in our DFT code, with a search for lower electronic states, 5 runs (188 to 234 atoms): 40 to 175 s each on 16 vCPUs (AMD EPYC, AMD EPYC 9755, Intel Xeon).", "HSE06-D3(BJ) single point in our DFT code, with a search for lower electronic states, 2 runs (188 to 192 atoms): 16 to 24 s each on one H200.", "ωB97M-V single point in our DFT code, with a search for lower electronic states, 2 runs (188 to 192 atoms): 45 to 52 s each on one H200.", "HSE06-D3(BJ) single point in our DFT code, with a search for lower electronic states, 3 runs (188 to 234 atoms): 22 to 29 s each on one H100.", "ωB97M-V single point in our DFT code, with a search for lower electronic states, 3 runs (188 to 234 atoms): 46 to 72 s each on one H100.", "search for a molecule's low forms with the learned potential OrbMol-v2, 4 runs (2 to 46 atoms): 16 to 513 s each on 8 vCPUs (AMD EPYC, Intel Xeon).", "r²SCAN+rVV10 relaxation of a molecule in our DFT code, with the learned potential OrbMol-v2 choosing the steps, 5 runs (2 to 46 atoms): 12 to 288 s each on 16 vCPUs (AMD EPYC, Intel Xeon).", "r²SCAN+rVV10 single point of a molecule in our DFT code, with a search for lower electronic states, 3 runs (2 to 16 atoms): 29 to 53 s each on 8 vCPUs (AMD EPYC).", "rev-vdW-DF2 single point of a molecule in our DFT code, with a search for lower electronic states, 3 runs (2 to 16 atoms): 18 to 33 s each on 8 vCPUs (AMD EPYC).", "RPBE single point of a molecule in our DFT code, with a search for lower electronic states, 3 runs (2 to 16 atoms): 9 to 18 s each on 8 vCPUs (AMD EPYC).", "HSE06-D3(BJ) single point of a molecule in our DFT code, with a search for lower electronic states (16 atoms): 19 s on one H200.", "ωB97M-V single point of a molecule in our DFT code, with a search for lower electronic states (16 atoms): 20 s on one H200.", "HSE06-D3(BJ) single point of a molecule in our DFT code, with a search for lower electronic states, 2 runs (2 to 4 atoms): 19 to 20 s each on 8 vCPUs (AMD EPYC).", "ωB97M-V single point of a molecule in our DFT code, with a search for lower electronic states, 2 runs (2 to 4 atoms): 63 to 66 s each on 8 vCPUs (AMD EPYC).", "r²SCAN+rVV10 single point of a molecule in our DFT code, with a search for lower electronic states, 2 runs (46 atoms): 112 to 119 s each on 16 vCPUs (AMD EPYC, Intel Xeon).", "rev-vdW-DF2 single point of a molecule in our DFT code, with a search for lower electronic states (46 atoms): 40 s on 16 vCPUs (AMD EPYC).", "RPBE single point of a molecule in our DFT code, with a search for lower electronic states (46 atoms): 40 s on 16 vCPUs (Intel Xeon).", "HSE06-D3(BJ) single point of a molecule in our DFT code, with a search for lower electronic states (46 atoms): 141 s on 16 vCPUs (AMD EPYC).", "a run of our DFT code that needed more memory (46 atoms): 83 s on 16 vCPUs (Intel Xeon).", "ωB97M-V single point of a molecule in our DFT code, with a search for lower electronic states (46 atoms): 487 s on 32 vCPUs (AMD EPYC 9755).", "r²SCAN+rVV10 single point of the bulk crystal in our DFT code, with a search for lower electronic states (8 atoms): 4 s on 16 vCPUs (AMD EPYC).", "rev-vdW-DF2 single point of the bulk crystal in our DFT code, with a search for lower electronic states (8 atoms): 4 s on 16 vCPUs (AMD EPYC).", "RPBE single point of the bulk crystal in our DFT code, with a search for lower electronic states (8 atoms): 3 s on 16 vCPUs (AMD EPYC).", "HSE06-D3(BJ) single point of the bulk crystal in our DFT code, with a search for lower electronic states (8 atoms): 42 s on 16 vCPUs (AMD EPYC).", "ωB97M-V single point of the bulk crystal in our DFT code, with a search for lower electronic states (8 atoms): 23 s on one H200."]}